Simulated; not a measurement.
{"formula": "Ba3Au2", "space_group": "R-3", "property": "surface energy and work function", "of": {"face": "(1 0 -1 0)", "termination": "Ba2Au, with Au at 0.20 Å beneath it as cut"}, "method": {"name": "r²SCAN on a slab", "program": "dft", "known_error": "In our r²SCAN tests on four faces of Fe and Ni, work functions were 0.25 to 1.0 eV too low, and Fe's mean surface energy matched measurement; other magnets' are untested."}, "notes": ["The slab was started in the crystal's magnetic order, and no other was tried at the face.", "The surface stress is rough: in our test on one face of a metal, it went from 0.8 to 1.9 N/m with the mesh and the thickness.", "The cut breaks 12.2 Ba–Au (3.35 to 3.69 Å), 5.1 Ba–Ba (4.00 to 4.20 Å) and 1.0 Au–Au (3.54 Å) bonds per nm², for the two new faces together.", "The slab is bare and stoichiometric. A learned potential (PET-OMat) chose its cut and starting positions, from which r²SCAN relaxed it, with its middle held. A reconstruction may have been missed, and no other thickness was tried.", "The values leave out spin–orbit coupling."], "caution": "The crystal's structure or ground state is in some doubt; see the notes after the results.", "structure": {"cell": {"a": 10.064, "c": 19.551}, "sites": [["Ba", "3a", 0, 0, 0], ["Ba", "6c", 0, 0, 0.1972], ["Ba", "18f", 0.0059, 0.2634, 0.5918], ["Au", "18f", 0.0217, 0.6168, 0.5715]], "relaxed_in": "r²SCAN", "starting_structure": "a calculated one from the Materials Project", "slab": {"atoms": 60, "thickness_A": 11.6, "surface_cell": {"a": 10.06, "b": 19.55, "gamma": 90.0}}}, "values": {"surface_energy_J_per_m2": 0.44, "work_function_eV": 2.46, "tensile_surface_stress_averaged_over_directions_N_per_m": 0.3, "outer_atoms_move_out_from_slab_middle_A": {"Ba": -0.06, "Au": -0.47}}, "ground_state": {"method": "r²SCAN", "program": "dft", "energy_above_hull_meV_per_atom": 0, "magnetic_order": "ferromagnetic", "kind_of_order_is_decided_in_this_method": false}, "notes_on_the_results": {"notes": ["The remaining notes are on the crystal's structure and ground state.", "The magnetic order is undecided, since the lowest states are too close to rank with confidence. DFT often gives a metal weak moments that the real one lacks, so this one's may not be real.", "The moments vanish in a run with spin–orbit coupling, so the magnetic order that is given may exist only without it."]}, "run_times": {"this_property": ["The learned potential PET-OMat, first guess at the structure, which DFT may not use (15 atoms): 9 s on 4 vCPUs (AMD EPYC).", "The learned potential PET-OMat, screening and relaxations of candidate slabs, 3 runs (at most 96 atoms): from 42 s (1 face) to 6.0 min (15 faces) on 16 vCPUs, summing to 7.5 min.", "r²SCAN relaxation in a fixed cell, 3 runs (spin-polarised, cell with vacuum, 4 steps): from 3.2 min (30 atoms, 16 k-points) to 8.7 min (60 atoms, 8 k-points) on 16 vCPUs (AMD EPYC), summing to 16 min.", "r²SCAN relaxation in a fixed cell (60 atoms, 12 k-points, spin-polarised, cell with vacuum, 5 steps): 13 min on 32 vCPUs (AMD EPYC).", "r²SCAN single point, 7 runs (spin-polarised): from 4.8 min (15 atoms, 360 k-points) to 15 min (60 atoms, 18 k-points, cell with vacuum) on 16 vCPUs (AMD EPYC), summing to 50 min.", "r²SCAN single point (60 atoms, 24 k-points, spin-polarised, cell with vacuum): 13 min on 32 vCPUs (AMD EPYC).", "Together these used 34 vCPU-hours.", "These runs were for 4 cuts of its faces together."]}}